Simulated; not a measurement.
{"formula": "AuSnS2", "space_group": "R-3m", "property": "plasma frequency and Fermi velocity", "method": {"name": "r²SCAN+rVV10", "program": "The DFT code and BoltzTraP2 26.3.1", "known_error": "In our tests on 28 metals, its plasma frequencies missed the measured ones by 13% in the median and were mostly too high, most of all in the magnets Fe and FeSn, at 1.7 and 2.6 times the measured."}, "notes": ["BoltzTraP2 interpolated the bands from 264 irreducible k-points. The sums over the Fermi surface are at 300 K, without spin–orbit coupling. The plasma frequency is Drude's, unscreened. All electrons are taken to have one mean free path λ, which isn't calculated. Correlations that make electrons heavier are left out."], "structure": {"cell": {"a": 3.994, "c": 22.044}, "sites": [["Au", "3a", 0, 0, 0], ["Sn", "3b", 0, 0, 0.5], ["S", "6c", 0, 0, 0.1023]], "relaxed_in": "r²SCAN+rVV10", "starting_structure": "a calculated one from the Alexandria database"}, "values": {"plasma_frequency_eV": 3.39, "rms_fermi_velocity_1e5_m_per_s": 5.13, "resistivity_times_mean_free_path_1e-16_ohm_m2": 22.5, "lowest_plasma_frequency_eV": 2.81, "highest_plasma_frequency_eV": 4.33, "resistivity_times_mean_free_path_along_best_axis_1e-16_ohm_m2": 13.9, "resistivity_times_mean_free_path_along_worst_axis_1e-16_ohm_m2": 32.6}, "ground_state": {"method": "r²SCAN+rVV10", "program": "dft", "energy_above_hull_meV_per_atom": 174, "magnetic_order": "none"}, "notes_on_the_results": {"notes": ["The plasma frequency is 2.81 eV in the ab plane and 4.33 along c, with a root mean square of 3.39. On their own k-mesh, these sums have 0.42 states per eV and atom at the Fermi level.", "The resistivity times λ is 32.6 × 10⁻¹⁶ Ω m² in the ab plane and 13.9 along c, with a harmonic mean of 22.5."]}, "run_times": {"this_property": ["r²SCAN+rVV10 single point with band energies, 3 runs (4 atoms, 500 k-points): from 16 s (bands at 98 k-points) to 21 s (bands at 320 k-points) on 4 vCPUs (Intel Xeon), summing to 54 s.", "BoltzTraP2, band interpolation and Boltzmann transport, 2 runs (4 atoms, 1 band): 2 s (98 irreducible k-points) and 4 s (264 irreducible k-points) on 4 vCPUs (Intel Xeon).", "Together these used 4.0 vCPU-minutes."]}}